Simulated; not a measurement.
{"formula": "MoFeSb", "space_group": "F-43m", "property": "a calculation that gave no result", "of": {"calculation": "the spins' linear response", "settings": {"transition": "Curie", "functional": "r2SCAN"}}, "method": {"name": "the spins' linear response, for the crystal as relaxed in r²SCAN", "program": "dft"}, "notes": ["The remaining notes are on the crystal's structure and ground state.", "r²SCAN puts the magnetic metals Cr, Fe and Co too low in energy beside many of their compounds, so one that has been made can seem unstable, most of all where that element is among its competing phases.", "r²SCAN can give a metal moments that are too large, or that the real one lacks, and can choose the wrong order."], "structure": {"cell": {"a": 5.856}, "sites": [["Mo", "4a", 0, 0, 0], ["Fe", "4c", 0.25, 0.25, 0.25], ["Sb", "4b", 0.5, 0.5, 0.5]], "relaxed_in": "r²SCAN", "starting_structure": "a calculated one from the Open Quantum Materials Database"}, "ground_state": {"method": "r²SCAN", "program": "dft", "energy_above_hull_meV_per_atom": 229, "magnetic_order": "ferromagnetic"}, "notes_on_the_results": {"notes": ["The calculation in r²SCAN gave no ordering temperature. The response couldn't be completed, as happens where a moment dies on the finer mesh or the state is unstable, so there are no values."]}, "run_times": {"this_calculation": ["r²SCAN single point (3 atoms, 7×7×7 k-mesh, spin-polarised, light settings): 7 s on 4 vCPUs (Intel Xeon).", "r²SCAN single point with exchange couplings, stopped by an error (3 atoms, 12×12×12 k-mesh, spin-polarised): 87 s on 16 vCPUs (AMD EPYC).", "Together these used 24 vCPU-minutes."]}}